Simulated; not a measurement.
{"formula": "Li2Be2S3", "space_group": "C2/c", "property": "relaxed structure and formation energy", "method": {"name": "r²SCAN", "program": "dft", "known_error": "On compounds other than oxides and halides in our tests, it missed measured formation enthalpies by 0.06 eV per atom and volumes by 1.6% on average. Its competing phases and elements may have used any of our builds. Put on one zero, their energies agreed within 0.13 meV per atom in nine of ten, but about one magnetic run in fifty ended in another state."}, "notes": ["A learned potential took the relaxation's first steps, and DFT finished it. No distortion of lower symmetry was looked for, except any that an order of spins or orbitals brings, so the crystal may be unstable against one.", "The hull is built from a list of measured and predicted phases of these elements, in the same method. Most of those were relaxed by a learned potential and then loosely by DFT, which in a few left the potential's cell as it was.", "A label such as Li1 counts that element's sites, in the structure's order.", "The formation energy is relative to bcc Li, hcp Be and orthorhombic S₈.", "Our list of phases has no other structure of this formula, so none was compared.", "The gap in r²SCAN is typically 20 to 30% too narrow, by our tests."], "values": {"formation_energy_eV_per_atom": -1.294, "energy_above_hull_meV_per_atom": 52, "cohesive_energy_eV_per_atom": 4.1, "band_gap_eV": 4.26, "gap_is_direct": false, "least_direct_gap_eV": 4.43, "density_g_per_cm3": 2.06, "volume_Å3_per_atom": 14.78, "magnetic_order": "none", "dimensions_of_bonding": 3, "is_polar": false, "nearest_neighbours_Å": {"Be–S": 2.07, "Li–S": 2.37}, "neighbours": {"Li1": "6 S (2 at 2.58, 2 at 2.65 and 2 at 2.71 Å) [LiS₆ octahedron, angles 81 to 102°]", "Li2": "6 S (2 at 2.61, 2 at 2.62 and 2 at 2.64 Å) [LiS₆ octahedron, angles 83 to 102°]", "Li3": "5 S (4 at 2.37 to 2.58 and 1 at 2.99 Å) and 1 Li at 2.79 Å", "Be1 and Be2": "4 S at 2.07 to 2.17 Å [BeS₄ tetrahedron, angles 102 to 117°]", "S1": "2 Be at 2.07 and 2.09 Å (78° apart) and 4 Li at 2.37 to 2.61 Å", "S2": "3 Be (2 at 2.12 and 1 at 2.15 Å) and 3 Li (1 at 2.43, 1 at 2.58 and 1 at 2.62 Å)", "S3": "3 Be (1 at 2.13, 1 at 2.15 and 1 at 2.17 Å) and 4 Li at 2.64 to 2.99 Å"}, "shortest_distances_of_other_pairs_Å": {"Be–Be": 2.59, "Li–Be": 3.0}, "lowest_mixture_of_other_formulas": [{"formula": "BeS", "space_group": "F-43m", "share_of_atoms": 0.571, "formation_energy_eV_per_atom": -1.222, "structure_is_from": "the Materials Project"}, {"formula": "Li2S", "space_group": "Fm-3m", "share_of_atoms": 0.429, "formation_energy_eV_per_atom": -1.511, "structure_is_from": "the Materials Project"}], "energy_above_that_mixture_meV_per_atom": 52}, "structure": {"cell": {"a": 13.329, "b": 11.431, "c": 6.094, "beta": 116.98}, "sites": [["Li", "4e", 0, 0.0707, 0.25], ["Li", "4e", 0, 0.779, 0.25], ["Li", "8f", 0.0984, 0.4166, 0.6527], ["Be", "8f", 0.1862, 0.2363, 0.266], ["Be", "8f", 0.2112, 0.079, 0.7926], ["S", "8f", 0.1164, 0.3853, 0.0589], ["S", "8f", 0.1375, 0.222, 0.5512], ["S", "8f", 0.1506, 0.076, 0.0657]], "relaxed_in": "r²SCAN", "before_relaxation": {"source": "a calculated one from the Alexandria database", "space_group": "C2/c", "cell": {"a": 13.37, "b": 11.472, "c": 6.109, "beta": 117.03}, "sites": [["Li", "4e", 0, 0.0698, 0.25], ["Li", "4e", 0, 0.7793, 0.25], ["Li", "8f", 0.1004, 0.4165, 0.655], ["Be", "8f", 0.187, 0.2359, 0.2666], ["Be", "8f", 0.2119, 0.0792, 0.7925], ["S", "8f", 0.1159, 0.3844, 0.0598], ["S", "8f", 0.1374, 0.2213, 0.5505], ["S", "8f", 0.1519, 0.0758, 0.0666]]}}, "notes_on_the_results": {"notes": ["Through its 6 S, Li1 shares edges with 5 Li and 6 Be, and corners with 6 Li (Li–S–Li 128 to 136°) and 6 Be. Through its 6 S, Li2 shares faces with 2 Li, edges with 3 Li and 4 Be, and corners with 4 Li (Li–S–Li 133 to 140°) and 8 Be. Through its 5 S, Li3 shares a face with 1 Li, edges with 2 Li and 3 Be, and corners with 7 Li (Li–S–Li 98 to 140°) and 6 Be. Through its 4 S, Be1 shares edges with 3 Li and 2 Be, and corners with 8 Li and 3 Be (Be–S–Be 111 to 115°). Through its 4 S, Be2 shares edges with 5 Li and 1 Be, and corners with 5 Li and 5 Be (Be–S–Be 110 to 115°).", "No moments survive from a start with parallel spins.", "The band gap is indirect, from Γ to the zone-boundary point k = (0.5, 0.5, −0.5). The least direct gap lies at Γ. Here k is in the reciprocal axes of the conventional cell."]}, "run_times": {"relaxation_and_ground_state": ["The learned potential PET-MAD, first guess at the structure, which DFT may not use (28 atoms): 12 s on 4 vCPUs (AMD EPYC).", "r²SCAN single point, 2 runs (28 atoms): 11 s (24 k-points, spin-polarised) and 12 s (96 k-points) on 16 vCPUs (Intel Xeon).", "r²SCAN relaxation (28 atoms, 24 k-points, 5 steps): 7 s on 16 vCPUs (AMD EPYC).", "r²SCAN single point with band energies, 2 runs (28 atoms, 24 k-points): 15 s (bands at 27 k-points) and 18 s (bands at 68 k-points) on 16 vCPUs (Intel Xeon).", "Together these used 18 vCPU-minutes."]}}